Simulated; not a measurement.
{"formula": "BiNbO4", "space_group": "Pnna", "property": "relaxed structure and ground state", "method": {"name": "revPBE", "program": "dft", "in_general": "The crystal is relaxed with density functional theory in a plane-wave PAW code, using revPBE, a GGA functional, with spin. DFT starts from a learned potential's guess (PET-MAD or PET-OMat) where that lies near the starting structure, and from the starting structure too where the guess goes far. A few collinear magnetic orders are tried wherever a moment survives, and the relaxation keeps the starting symmetry unless such an order lowers it. All this is at 0 K, for perfectly ordered crystals, without zero-point energy, spin–orbit coupling, a Hubbard U or long-range dispersion forces.", "caveats": ["Spin–orbit coupling, which is left out, may narrow this gap. In our tests on 266 insulators with bismuth, pooled over methods from PBE and r²SCAN to hybrids and G₀W₀, it took 0.45 eV off the gap in the median, and up to 1.7."]}, "structure": {"cell": {"a": 5.881, "b": 11.903, "c": 5.134}, "sites": [["Bi", "4c", 0.25, 0, 0.2067], ["Nb", "4d", 0.6509, 0.25, 0.25], ["O", "8e", 0.0801, 0.0986, 0.9087], ["O", "8e", 0.1515, 0.6966, 0.001]], "relaxed_in": "revPBE", "starting_structure": "a measured one from the Crystallography Open Database", "before_relaxation": {"space_group": "Pnna", "cell": {"a": 5.683, "b": 11.717, "c": 4.985}, "sites": [["Bi", "4c", 0.25, 0, 0.2186], ["Nb", "4d", 0.6502, 0.25, 0.25], ["O", "8e", 0.083, 0.097, 0.907], ["O", "8e", 0.145, 0.686, 0.005]]}}, "values": {"volume_Å3_per_atom": 14.97, "density_g_per_cm3": 6.76, "formation_energy_eV_per_atom": -1.967, "band_gap_eV": 3.1, "least_direct_gap_eV": 3.22, "magnetic_order": "none"}, "measured": ["Measured at an unlisted temperature: a = 5.683 Å, b = 11.717 Å and c = 4.985 Å (Lee et al., Journal of Solid State Chemistry 174, 310, 2003; COD 1532718). The relaxed volume is 8.3% larger. In the measured cell, the relaxed fractional coordinates put every atom within 0.14 Å of its measured place."], "notes_on_the_results": {"notes": ["Relaxed BiNbO₄: space group Pnna, 24 atoms in the primitive cell, 14.97 Å³ per atom, 6.76 g/cm³", "Neighbours: Bi has 6 O (2 at 2.17, 2 at 2.34 and 2 at 2.84 Å). Nb has 6 O (2 at 1.85, 2 at 2.02 and 2 at 2.28 Å) [NbO₆ octahedron, uneven bonds, angles 78 to 102°]. O1 has 1 Nb at 2.02 Å and 2 Bi at 2.17 and 2.34 Å. O2 has 2 Nb at 1.85 and 2.28 Å (142° apart) and 1 Bi at 2.84 Å. The shortest Bi–Bi distance is 3.63 Å, Bi–Nb 3.80 Å and Nb–Nb 3.90 Å.", "Formation energy: −1.967 eV per atom, from rhombohedral Bi (space group R-3m), bcc Nb (space group Im-3m) and O₂ molecules.", "Magnetism: no moments survive from a start with parallel spins.", "Band gap (revPBE): 3.10 eV, indirect, from Γ to a point near k = (0.49, 0.11, 0.36). The least direct gap is 3.22 eV, at a point near k = (0.11, 0, 0). Spin–orbit coupling, which is left out, may narrow this gap. In our tests on 266 insulators with bismuth, pooled over methods from PBE and r²SCAN to hybrids and G₀W₀, it took 0.45 eV off the gap in the median, and up to 1.7. Here k is in the reciprocal axes of the conventional cell."]}, "run_times": {"this_calculation": ["revPBE single point, 2 runs (24 atoms): 19 s (24 k-points, spin-polarised) and 93 s (120 k-points) on 4 vCPUs (Intel Xeon).", "revPBE relaxation (24 atoms, 24 k-points, 8 steps): 23 s on 4 vCPUs (Intel Xeon).", "revPBE single point with band energies (24 atoms, 24 k-points, bands at 57 k-points): 13 s on 16 vCPUs (AMD EPYC).", "revPBE single point with band energies, 2 runs (24 atoms, 24 k-points): 48 s (bands at 17 k-points) and 71 s (bands at 30 k-points) on 4 vCPUs (Intel Xeon).", "Together these used 20 vCPU-minutes."]}}